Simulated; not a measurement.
{"material": "amorphous SiO₂/largely crystalline HfO₂ with an oxide layer of 50% La and 50% Sc", "family": "dipole layers between amorphous silica and largely crystalline hafnia", "design": {"dopant": "La", "codopant": "Sc", "share": 50}, "added_cations_1e14_per_cm2": {"La": 3.63, "Sc": 3.63}, "method": "Learned potentials made this structure. NEP89 quenched the two films, and PET-MAD relaxed them, and then, with every mass set to 25 u, melted the middle of the stack at 5000 K, held it at 3200 K for 4.5 ps, cooled it to 1400 K in 9 ps and then to 100 K, and relaxed it. r²SCAN at 500 eV (PAW, Γ point, dipole correction) then relaxed it for up to 12 steps, towards 0.12 eV/Å. Atoms tagged 0 stayed where the potentials put them, and those tagged 2 moved as one body. The undoped stacks' and crystalline oxides' values were calculated beforehand in the DFT code, with the same PAW files. A threshold shift is the vacuum step of a blank, which is the same stack with a layer of HfO₂, less this stack's.", "check_against_measurements": "This method missed its check: for six elements, differences between mean shifts were 0.32 V off, where 0.25 was allowed and predicting no change gives 0.44. That supports a large change's direction, and not its size. The other quantities are unchecked. Measured with Sc alone, in other stacks: −0.05 V for a whole film of its oxide, with fixed charge taken out (Adachi et al., ECS Transactions 11(4), 157, 2007).", "limits": "There is no silicon channel, gate metal or fixed charge, and the layer was put at the interface by hand. The potentials have no explicit long-range electrostatics. PET-MAD's energies favour large dipoles more than r²SCAN's do, so it probably exaggerates differences between layers. The slab's free faces can set its gap. The melt's height is fixed by an assumed volume for each oxide, which the added thickness mostly repeats.", "note": "This is one small glass. Its step scatters from glass to glass by 0.6 to 1.2 V, depending on the layer, so only the mean of many is a prediction. A state's shares are as the DFT code divides it among the atoms, and another division would give other shares.", "zero_of_the_shifts": "The blank only adds HfO₂ to HfO₂, which should shift nothing, yet its vacuum step lies 0.26 ± 0.05 V from that of the stack with no layer, for an unknown cause. So the zero of these shifts is unsure by about that much, and those from the blank were mostly more negative than the measured ones.", "threshold_shift_of_all_cells_V": {"mean": -0.437, "standard_error": 0.065, "cells": 128, "mean_from_the_stack_with_no_layer": -0.172}, "r2SCAN": {"vacuum_step_hafnia_less_silica_eV": -1.49, "slab_gap_eV": 4.24, "highest_filled_state_shares": {"O": 0.94, "Si": 0.04, "Hf": 0.0, "Sc": 0.0, "La": 0.02}, "lowest_empty_state_shares": {"O": 0.4, "Si": 0.0, "Hf": 0.59, "Sc": 0.01, "La": 0.0}, "threshold_shift_V": 0.26, "largest_force_left_eV_per_angstrom": 0.051, "dopants": {"La": {"effective_coordination_number": 4.75, "oxygen_bond_angstrom": 2.404, "share_of_its_oxygens_on_Si": 0.65, "share_of_its_oxygens_on_Hf": 0.35}, "Sc": {"effective_coordination_number": 5.18, "oxygen_bond_angstrom": 2.097, "share_of_its_oxygens_on_Si": 0.33, "share_of_its_oxygens_on_Hf": 0.67}}, "Si_O_Si_bridges": 40, "oxygens_on_one_Si": 16, "O_O_bonds": 0}, "structure_from_the_learned_potentials": {"cell_angstrom": [10.5, 10.5, 29.0], "elements": "O Si O O Si Si O O O O O Si O Si O Si O O Si O O O O Si Si O Si O Si O Si O O O Si Si O O Si O O O Si O Si O Si Si Si O O O Si Si O O O Si O O O O O O O Si O O O O O O O O O Hf Hf O O O O O O O O Hf O O O O O O O Hf O O O O O O Hf Hf O O O O Hf O Hf Hf O O O Hf Hf O O O O Hf O O O Hf O Hf O O O Hf Hf Hf O Hf O Hf O Hf Hf Hf Hf O O Hf O O Sc O O O La Sc Sc O O La O Sc O O O La La O", "tags": "10000011001001100010110110111100101010111001000100110000111000100000101021221112222212211222121221111221111112211112122111212222222222111122111111111111111111111111", "positions_angstrom": [[8.325, 9.366, 9.579], [5.124, 1.172, 6.188], [5.323, 3.706, 8.526], [8.865, 1.651, 5.89], [7.66, 2.62, 6.409], [10.136, 1.412, 6.861], [8.812, 1.864, 12.725], [4.272, 0.477, 10.238], [8.237, 4.099, 6.157], [4.528, 6.225, 8.532], [0.601, 0.597, 12.608], [8.641, 9.618, 8.017], [7.549, 8.554, 5.166], [2.08, 0.464, 11.913], [2.464, 4.512, 12.329], [0.167, 6.698, 8.552], [8.772, 8.165, 7.315], [3.753, 8.69, 8.993], [3.176, 10.2, 9.35], [9.89, 0.076, 7.739], [8.765, 3.64, 10.168], [5.439, 1.83, 12.487], [0.75, 8.021, 7.755], [7.794, 9.22, 11.112], [9.658, 0.867, 11.834], [2.434, 0.303, 8.051], [5.995, 7.067, 11.256], [7.389, 7.78, 11.77], [2.292, 3.55, 11.027], [3.32, 4.202, 9.909], [5.025, 7.752, 8.576], [9.002, 6.321, 5.347], [6.374, 1.863, 10.209], [10.246, 2.674, 7.889], [5.76, 3.701, 15.245], [6.013, 2.256, 8.722], [8.31, 8.665, 19.574], [3.163, 4.462, 7.128], [10.015, 2.834, 9.6], [0.884, 3.482, 10.238], [6.43, 10.059, 11.356], [3.552, 1.296, 5.807], [1.809, 5.321, 6.826], [2.853, 9.897, 12.819], [9.44, 5.14, 6.375], [1.423, 5.681, 8.379], [2.34, 0.419, 6.441], [9.601, 6.694, 16.652], [8.935, 7.883, 5.707], [7.305, 10.165, 7.293], [1.961, 10.072, 10.468], [9.839, 5.337, 15.796], [4.047, 4.688, 8.52], [1.264, 8.144, 6.206], [5.156, 1.198, 7.825], [0.493, 4.634, 6.106], [6.153, 7.636, 9.701], [5.52, 0.877, 11.246], [9.955, 1.312, 10.298], [9.471, 5.82, 7.853], [0.996, 1.225, 6.036], [10.416, 8.448, 5.303], [9.019, 9.854, 11.973], [2.024, 6.709, 5.96], [6.22, 2.295, 5.697], [6.49, 9.203, 6.245], [7.465, 2.416, 8.013], [5.609, 8.139, 7.1], [0.087, 7.091, 10.092], [2.268, 9.375, 5.919], [2.543, 1.992, 11.588], [5.518, 10.246, 5.51], [4.429, 5.093, 23.784], [5.546, 0.372, 17.941], [6.913, 10.342, 22.017], [8.388, 3.342, 23.404], [6.86, 5.199, 18.301], [5.078, 8.632, 20.095], [2.524, 7.222, 18.832], [1.663, 3.339, 22.018], [4.431, 8.591, 23.781], [6.91, 3.343, 22.021], [9.636, 3.35, 21.816], [4.431, 1.592, 23.781], [5.38, 2.266, 15.949], [5.798, 5.093, 22.311], [4.389, 10.344, 21.824], [5.861, 3.339, 18.381], [0.615, 3.385, 18.188], [1.664, 6.838, 22.02], [1.989, 1.587, 23.831], [9.683, 1.594, 23.77], [8.415, 1.561, 19.36], [0.55, 5.089, 22.303], [4.437, 7.427, 11.63], [7.243, 8.593, 23.832], [1.988, 5.086, 23.833], [8.297, 3.634, 17.73], [2.949, 10.124, 18.124], [0.38, 1.622, 20.123], [4.496, 3.313, 19.803], [0.553, 8.588, 22.301], [4.385, 6.844, 21.825], [5.64, 5.169, 20.171], [4.481, 9.918, 15.141], [3.175, 4.841, 19.64], [7.125, 1.776, 17.885], [6.054, 4.889, 16.343], [3.109, 8.608, 14.494], [0.554, 1.588, 22.3], [7.244, 1.591, 23.831], [5.598, 1.542, 20.254], [8.252, 6.603, 17.577], [1.499, 1.492, 18.356], [1.634, 5.286, 18.499], [1.989, 8.59, 23.831], [4.423, 4.313, 14.488], [6.912, 6.842, 22.022], [1.666, 10.339, 22.015], [9.368, 7.064, 19.709], [1.66, 9.717, 15.591], [5.292, 6.588, 18.026], [9.682, 5.094, 23.777], [4.153, 0.721, 16.456], [9.684, 8.59, 23.772], [8.389, 6.84, 23.405], [4.384, 3.347, 21.826], [9.636, 6.843, 21.816], [7.242, 5.092, 23.834], [3.134, 3.338, 23.41], [8.39, 10.34, 23.401], [5.801, 1.591, 22.31], [9.639, 10.342, 21.816], [3.136, 10.338, 23.407], [0.313, 8.547, 20.148], [9.535, 3.412, 19.595], [3.177, 1.796, 19.453], [4.259, 6.798, 19.707], [3.135, 6.838, 23.41], [5.802, 8.592, 22.309], [4.431, 10.482, 19.633], [8.341, 5.158, 19.779], [0.364, 5.081, 20.145], [1.485, 8.627, 17.39], [10.04, 8.165, 16.109], [4.589, 7.071, 14.526], [4.315, 6.146, 16.254], [2.304, 7.098, 13.272], [0.004, 2.505, 15.15], [2.483, 1.904, 16.548], [2.018, 7.622, 11.165], [8.859, 3.437, 15.733], [4.095, 5.85, 13.018], [0.208, 6.764, 17.968], [8.264, 1.388, 16.318], [1.901, 3.71, 15.012], [7.192, 3.591, 14.468], [9.557, 10.205, 19.74], [0.258, 10.433, 17.879], [2.654, 4.942, 16.765], [5.982, 5.535, 11.814], [10.051, 0.202, 15.257], [7.279, 3.442, 11.964], [2.791, 7.615, 16.292]]}, "structure_after_r2SCAN": {"cell_angstrom": [10.5, 10.5, 29.0], "elements": "O Si O O Si Si O O O O O Si O Si O Si O O Si O O O O Si Si O Si O Si O Si O O O Si Si O O Si O O O Si O Si O Si Si Si O O O Si Si O O O Si O O O O O O O Si O O O O O O O O O Hf Hf O O O O O O O O Hf O O O O O O O Hf O O O O O O Hf Hf O O O O Hf O Hf Hf O O O Hf Hf O O O O Hf O O O Hf O Hf O O O Hf Hf Hf O Hf O Hf O Hf Hf Hf Hf O O Hf O O Sc O O O La Sc Sc O O La O Sc O O O La La O", "tags": "10000011001001100010110110111100101010111001000100110000111000100000101021221112222212211222121221111221111112211112122111212222222222111122111111111111111111111111", "positions_angstrom": [[8.344, 9.414, 9.585], [5.124, 1.172, 6.188], [5.323, 3.706, 8.526], [8.865, 1.651, 5.89], [7.66, 2.62, 6.409], [10.136, 1.412, 6.861], [8.907, 1.948, 12.717], [4.272, 0.494, 10.229], [8.237, 4.099, 6.157], [4.528, 6.225, 8.532], [0.656, 0.612, 12.554], [8.641, 9.618, 8.017], [7.549, 8.554, 5.166], [2.124, 0.55, 11.83], [2.471, 4.626, 12.28], [0.167, 6.698, 8.552], [8.772, 8.165, 7.315], [3.753, 8.69, 8.993], [3.188, 10.202, 9.339], [9.89, 0.076, 7.739], [8.758, 3.68, 10.103], [5.417, 1.894, 12.456], [0.75, 8.021, 7.755], [7.814, 9.289, 11.113], [9.701, 0.929, 11.807], [2.434, 0.303, 8.051], [6.067, 7.126, 11.168], [7.44, 7.829, 11.734], [2.272, 3.637, 10.998], [3.318, 4.24, 9.897], [5.025, 7.752, 8.576], [9.002, 6.321, 5.347], [6.394, 1.836, 10.193], [10.246, 2.674, 7.889], [6.014, 3.976, 15.094], [6.013, 2.256, 8.722], [8.638, 9.002, 19.31], [3.163, 4.462, 7.128], [10.022, 2.878, 9.573], [0.859, 3.583, 10.225], [6.427, 10.084, 11.376], [3.552, 1.296, 5.807], [1.809, 5.321, 6.826], [3.023, 10.09, 12.718], [9.44, 5.14, 6.375], [1.423, 5.681, 8.379], [2.34, 0.419, 6.441], [9.927, 6.976, 16.399], [8.935, 7.883, 5.707], [7.305, 10.165, 7.293], [1.954, 10.099, 10.436], [10.186, 5.595, 15.583], [4.047, 4.688, 8.52], [1.264, 8.144, 6.206], [5.156, 1.198, 7.825], [0.493, 4.634, 6.106], [6.23, 7.666, 9.62], [5.512, 0.899, 11.25], [9.988, 1.365, 10.275], [9.471, 5.82, 7.853], [0.996, 1.225, 6.036], [10.416, 8.448, 5.303], [9.032, 9.937, 11.964], [2.024, 6.709, 5.96], [6.22, 2.295, 5.697], [6.49, 9.203, 6.245], [7.465, 2.416, 8.013], [5.609, 8.139, 7.1], [0.063, 7.091, 10.088], [2.268, 9.375, 5.919], [2.536, 2.084, 11.509], [5.518, 10.246, 5.51], [4.755, 5.457, 23.533], [5.848, 0.662, 17.714], [7.24, 10.706, 21.766], [8.715, 3.706, 23.152], [7.177, 5.546, 18.07], [5.411, 8.989, 19.861], [2.829, 7.563, 18.66], [1.99, 3.703, 21.767], [4.757, 8.955, 23.53], [7.237, 3.707, 21.77], [9.962, 3.714, 21.565], [4.758, 1.956, 23.53], [5.716, 2.541, 15.819], [6.125, 5.457, 22.06], [4.715, 10.708, 21.573], [6.176, 3.698, 18.169], [0.931, 3.729, 17.942], [1.99, 7.203, 21.769], [2.315, 1.951, 23.58], [10.01, 1.958, 23.519], [8.73, 1.905, 19.158], [0.876, 5.453, 22.052], [4.508, 7.506, 11.509], [7.569, 8.957, 23.581], [2.314, 5.45, 23.582], [8.598, 3.953, 17.516], [3.245, 10.457, 17.929], [0.712, 1.977, 19.879], [4.801, 3.666, 19.563], [0.879, 8.952, 22.049], [4.711, 7.208, 21.574], [5.969, 5.529, 19.935], [4.776, 10.15, 14.954], [3.503, 5.201, 19.425], [7.39, 2.102, 17.714], [6.322, 5.196, 16.138], [3.378, 8.846, 14.339], [0.88, 1.952, 22.049], [7.57, 1.955, 23.58], [5.923, 1.894, 19.997], [8.571, 6.906, 17.307], [1.817, 1.837, 18.104], [1.962, 5.637, 18.29], [2.315, 8.954, 23.58], [4.664, 4.502, 14.321], [7.239, 7.206, 21.77], [1.992, 10.703, 21.764], [9.696, 7.403, 19.462], [1.953, 9.998, 15.425], [5.625, 6.95, 17.798], [10.008, 5.458, 23.526], [4.449, 0.995, 16.226], [10.01, 8.954, 23.521], [8.716, 7.204, 23.153], [4.71, 3.711, 21.575], [9.962, 7.207, 21.564], [7.568, 5.456, 23.583], [3.46, 3.702, 23.159], [8.716, 10.704, 23.15], [6.127, 1.955, 22.058], [9.966, 10.706, 21.564], [3.462, 10.702, 23.156], [0.642, 8.903, 19.878], [9.852, 3.754, 19.342], [3.499, 2.157, 19.189], [4.593, 7.156, 19.47], [3.462, 7.202, 23.159], [6.128, 8.956, 22.058], [4.746, 10.827, 19.393], [8.666, 5.51, 19.542], [0.681, 5.43, 19.91], [1.797, 8.958, 17.226], [10.333, 8.444, 15.845], [4.824, 7.287, 14.31], [4.601, 6.448, 16.08], [2.457, 7.247, 13.244], [0.251, 2.731, 14.977], [2.799, 2.2, 16.309], [1.991, 7.629, 11.142], [9.126, 3.685, 15.527], [4.22, 5.992, 12.91], [0.521, 7.085, 17.728], [8.527, 1.689, 16.161], [2.068, 4.024, 14.843], [7.432, 3.87, 14.293], [9.866, 10.56, 19.49], [0.552, 10.77, 17.655], [2.961, 5.264, 16.574], [6.034, 5.592, 11.7], [10.245, 0.4, 15.119], [7.308, 3.496, 11.886], [3.123, 7.934, 16.164]]}, "run_times": ["melt and quench of 2 cells with the learned potential PET-MAD, 64 runs (164 atoms): 2,180 to 5,998 s each on 4 vCPUs (AMD EPYC, Intel Xeon).", "r²SCAN relaxation, 128 runs (164 atoms): 141 to 934 s each on 16 vCPUs (AMD EPYC, Intel Xeon).", "HSE06 single point, 4 runs (164 atoms): 595 to 769 s each on 16 vCPUs (AMD EPYC, Intel Xeon)."]}